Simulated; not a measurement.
{"formula": "BaAg2SnSe2S2", "space_group": "C2", "property": "phonon spectrum", "method": {"name": "harmonic phonons by finite displacements in r²SCAN+rVV10", "program": "The DFT code for the forces and phonopy 4.13 for the dynamical matrices, with our own scripts for the force constants, their interpolation and the sums", "known_error": "In our tests of r²SCAN on insulators without moments, the highest optical frequency at Γ, without any longitudinal shift, was typically 1.3% from the measured one (91 crystals) and the entropy at 298 K 1.2% (62), with nine in ten within about 6 and 4%, but one soft polar mode was 30% too low. Those tests had phonopy's usual interpolation, and not this one, which hasn't been tested against measurement. It's least sure for the softest sound waves, which it can make too stiff or too soft, and so for the displacements, above all in layers, chains or molecules."}, "notes": ["The force constants are from frozen waves at 6 distinct wavevectors, on a superlattice that is at least 12 Å across.", "The LO–TO splitting is from Born charges and ε∞ found by perturbation theory with r²SCAN.", "The optical frequencies at Γ are without the shift of the longitudinal modes.", "The sums over the modes are given whether or not the crystal survives to each temperature, and leave out anharmonicity and thermal expansion.", "An instability between the calculated wavevectors could be missed, as could a weak one to a uniform strain.", "The Debye temperature is that of a Debye spectrum with the same mean frequency, and can lie far from the usual one, which rests on the sound waves.", "Wavevectors q are in the reciprocal axes of the conventional cell.", "The values leave out spin–orbit coupling.", "The remaining notes are on the crystal's structure and ground state.", "r²SCAN+rVV10 puts Cu's and Ag's filled d levels too high, so such a compound's gap is typically 0.6 to 1.1 eV too narrow, and can close."], "structure": {"cell": {"a": 10.749, "b": 7.295, "c": 7, "beta": 130.13}, "sites": [["Ag", "4c", 0.183, 0, 0.1677], ["Ba", "2a", 0, 0.4966, 0], ["Sn", "2b", 0, 0.0166, 0.5], ["Se", "4c", 0.1719, 0.8072, 0.465], ["S", "4c", 0.1713, 0.2009, 0.8723]], "relaxed_in": "r²SCAN+rVV10", "starting_structure": "a calculated one from the Open Quantum Materials Database"}, "values": {"has_imaginary_modes": false, "highest_frequency_cm-1": 361, "optical_frequencies_at_gamma_cm-1": [39, 48, 49, 54, 61, 66, 78, 89, 109, 114, 120, 145, 156, 159, 168, 220, 236, 245, 252, 334, 344], "highest_longitudinal_frequency_at_gamma_cm-1": 361, "frequencies_at_zone_boundary_cm-1": {"q = (1/2, 1/2, 0)": [33, 38, 43, 49, 54, 56, 60, 64, 74, 78, 93, 99, 112, 120, 144, 152, 166, 171, 222, 237, 248, 258, 336, 347], "q = (1/2, 1/2, 1/2)": [33, 39, 41, 42, 44, 57, 63, 67, 74, 80, 96, 98, 108, 117, 150, 158, 163, 167, 222, 237, 247, 258, 335, 346], "q = (1, 0, 0)": [33, 36, 37, 50, 61, 64, 65, 65, 72, 99, 99, 102, 102, 115, 126, 158, 159, 180, 226, 233, 252, 263, 337, 346], "q = (0, 0, 1/2)": [35, 40, 43, 45, 56, 57, 63, 69, 75, 75, 93, 96, 103, 112, 152, 155, 158, 168, 222, 229, 248, 260, 339, 349], "q = (1, 0, 1/2)": [36, 39, 43, 44, 51, 58, 66, 67, 73, 74, 84, 92, 114, 121, 147, 165, 166, 172, 219, 241, 252, 263, 331, 344]}, "dispersion_cm-1": {"(ζ, 0, 0)": {"ζ = 0": [0, 0, 0, 40, 48, 50, 54, 61, 66, 78, 92, 111, 114, 122, 145, 159, 163, 187, 220, 242, 245, 252, 334, 352], "ζ = 1/4*": [17, 19, 27, 42, 48, 50, 53, 63, 70, 77, 89, 105, 118, 120, 143, 155, 167, 185, 221, 241, 245, 254, 334, 350], "ζ = 1/2*": [29, 32, 36, 45, 50, 57, 61, 71, 73, 78, 85, 102, 116, 120, 136, 152, 170, 181, 223, 238, 248, 258, 335, 348], "ζ = 3/4*": [34, 35, 37, 48, 58, 61, 63, 70, 73, 89, 94, 101, 110, 117, 128, 153, 166, 180, 225, 234, 251, 262, 336, 346], "ζ = 1": [33, 36, 37, 50, 61, 64, 65, 65, 72, 99, 99, 102, 102, 115, 126, 158, 159, 180, 226, 233, 252, 263, 337, 346]}, "(0, ζ, 0)": {"ζ = 0": [0, 0, 0, 39, 49, 49, 54, 62, 75, 80, 89, 109, 120, 120, 148, 156, 163, 168, 224, 236, 252, 254, 344, 345], "ζ = 1/4*": [20, 21, 35, 41, 50, 52, 54, 61, 75, 77, 87, 110, 118, 119, 150, 154, 165, 165, 224, 236, 251, 256, 343, 344], "ζ = 1/2*": [34, 36, 41, 48, 54, 57, 59, 65, 75, 77, 86, 110, 110, 117, 145, 153, 161, 172, 224, 235, 249, 258, 340, 344], "ζ = 3/4*": [34, 39, 40, 46, 59, 59, 64, 69, 74, 91, 93, 103, 108, 115, 133, 156, 159, 178, 225, 234, 251, 262, 338, 345], "ζ = 1": [33, 36, 37, 50, 61, 64, 65, 65, 72, 99, 99, 102, 102, 115, 126, 158, 159, 180, 226, 233, 252, 263, 337, 346]}, "(0, 0, ζ)": {"ζ = 0": [0, 0, 0, 39, 48, 49, 56, 61, 66, 78, 90, 110, 114, 131, 145, 157, 159, 172, 220, 238, 245, 255, 334, 361], "ζ = 1/8*": [14, 15, 27, 42, 47, 52, 55, 62, 67, 76, 89, 106, 113, 128, 145, 157, 160, 172, 220, 237, 246, 256, 334, 359], "ζ = 1/4*": [26, 28, 43, 47, 52, 56, 58, 64, 67, 74, 87, 100, 109, 122, 147, 157, 161, 170, 221, 234, 247, 258, 336, 355], "ζ = 3/8*": [33, 36, 43, 51, 52, 58, 63, 66, 71, 77, 86, 100, 105, 115, 150, 157, 160, 169, 222, 230, 247, 259, 338, 351], "ζ = 1/2": [35, 40, 43, 45, 56, 57, 63, 69, 75, 75, 93, 96, 103, 112, 152, 155, 158, 168, 222, 229, 248, 260, 339, 349]}}, "density_of_states": {"bin_width_cm-1": 20, "percent_of_modes": [0, 9, 17, 15, 7, 10, 1, 8, 8, 0, 1, 8, 7, 1, 0, 0, 4, 4]}, "mean_frequency_cm-1": 135, "mean_frequency_by_element_cm-1": {"Ag": 74, "Ba": 77, "Sn": 146, "Se": 134, "S": 221}, "debye_temperature_of_the_mean_frequency_K": 260, "widest_gap_cm-1": 67, "branch_groups": [{"branches": 18, "range_cm-1": [0, 187], "kinetic_energy_percent": {"Ag": 31, "Se": 26, "Ba": 17, "S": 15, "Sn": 11}}, {"branches": 4, "range_cm-1": [218, 264], "kinetic_energy_percent": {"S": 40, "Se": 33, "Sn": 16}}, {"branches": 2, "range_cm-1": [331, 361], "kinetic_energy_percent": {"S": 82, "Sn": 17}}], "zero_point_energy_meV_per_atom": 25.2, "vibrational_free_energy_meV_per_atom": {"50 K": 24, "100 K": 16, "200 K": -11, "298 K": -50, "600 K": -211, "1000 K": -485}, "vibrational_entropy_J_per_K_mol_atoms": {"50 K": 8.5, "100 K": 18.8, "200 K": 33.0, "298 K": 42.3, "600 K": 59.2, "1000 K": 71.9}, "isochoric_heat_capacity_J_per_K_mol_atoms": {"50 K": 11.6, "100 K": 18.1, "200 K": 22.5, "298 K": 23.7, "600 K": 24.6, "1000 K": 24.8}, "isochoric_specific_heat_at_298_K_J_per_g_K": 0.274, "mean_on_site_force_constant_N_per_m": {"Ag": 56, "Ba": 55, "Sn": 217, "Se": 104, "S": 108}, "rms_displacement_along_one_axis_at_298_K_Å": {"Ag": 0.169, "Ba": 0.121, "Sn": 0.108, "Se": 0.12, "S": 0.121}, "rms_displacement_along_one_axis_at_0_K_Å": {"Ag": 0.054, "Ba": 0.043, "Sn": 0.04, "Se": 0.047, "S": 0.057}, "rms_displacement_by_axis_at_298_K_Å": {"Ag": {"a": 0.166, "b": 0.175, "c": 0.144}, "Ba": {"a": 0.124, "b": 0.12, "c": 0.132}, "Sn": {"a": 0.108, "b": 0.111, "c": 0.102}, "Se": {"a": 0.124, "b": 0.118, "c": 0.115}, "S": {"a": 0.125, "b": 0.118, "c": 0.114}}}, "ground_state": {"method": "r²SCAN+rVV10", "program": "dft", "energy_above_hull_meV_per_atom": 4, "magnetic_order": "none"}, "notes_on_the_results": {"notes": ["For the interpolation, each force constant, apart from the dipoles' part, which is summed by Ewald's method, is shared among its pair's periodic images, with weights that fall as the seventh power of their distance, and the shares are then adjusted to meet Born and Huang's conditions of rotational invariance and zero stress. That leaves the modes at the superlattice's own wavevectors as they were calculated.", "The zone's boundary is listed only where a wave doubles the cell. The softest mode there has 84% of its kinetic energy on Ag. Ag moves furthest.", "The dispersion's lines are in the reciprocal axes of the conventional cell, and run from Γ up to the wave that doubles the primitive cell. A point with * is interpolated, which is least sure for the lowest branches, and can make a real mode imaginary, or an imaginary one real. At ζ = 0 the longitudinal modes have their shift for that direction."]}, "run_times": {"this_property": ["r²SCAN+rVV10 single point, 114 runs: from 13 s (8 atoms, 256 k-points) to 45 s (16 atoms, 128 k-points) on 16 vCPUs, summing to 51 min.", "r²SCAN DFPT permittivity and Born charges with their ground state (8 atoms, 108 k-points, further k-points of its own for the field's response): 39 s on 16 vCPUs (AMD EPYC).", "phonopy, phonon spectrum and thermal properties from given force constants (8 atoms): 2 s on 4 vCPUs (AMD EPYC).", "phonopy, phonon spectrum and thermal properties from given force constants (8 atoms): 11 s on 1 vCPU (Intel Xeon).", "phonopy, phonon density of states from given force constants (8 atoms): 4 s on 1 vCPU (Intel Xeon).", "phonopy, phonon dispersion from given force constants (8 atoms): 1 s on 1 vCPU (Intel Xeon).", "Together these used 14 vCPU-hours."]}}